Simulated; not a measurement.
{"formula": "Ag2ICl6", "space_group": "C2/c", "property": "Bader charges", "method": {"name": "r²SCAN+rVV10, with Bader's analysis of the density", "program": "our DFT code", "known_error": "In our tests on over 100 crystals, our DFT code's and VASP's mean charges of an element differed by 0.01 e in the median, and by about 0.3 e at most, in perchlorates, where our DFT code's match a calculation with all the electrons."}, "notes": ["Sites are numbered by element in the order of the structure's list, and are given only where an element's atoms differ by 0.05 e or more.", "A Bader charge is not an oxidation state: in a salt it's usually smaller, and in an alloy it also counts how the atoms share the space.", "Our own script averages the atoms' charges, and gives any maximum of the density on a bond between two like atoms of a non-metal or metalloid to those atoms.", "Electrons between the atoms, as in an electride, count as an atom's unless the density has a maximum there.", "The values leave out spin–orbit coupling."], "caution": "The crystal's structure or ground state is in some doubt; see the notes after the results.", "structure": {"cell": {"a": 11.445, "b": 17.313, "c": 5.073, "beta": 94.88}, "sites": [["Ag", "8f", 0.1361, 0.0792, -0.0023], ["I", "4e", 0, 0.6765, 0.25], ["Cl", "8f", 0.1142, 0.4221, 1.0115], ["Cl", "8f", 0.113, 0.2201, 0.0427], ["Cl", "8f", 0.1337, 0.0677, 0.498]], "relaxed_in": "r²SCAN+rVV10", "starting_structure": "a calculated one from the Alexandria database"}, "values": {"mean_charges_e": {"Ag": 0.75, "I": 1.16, "Cl": -0.44}, "charges_of_unlike_sites_e": {"Cl1": -0.41, "Cl2": -0.45, "Cl3": -0.48}, "mean_basin_volumes_Å3": {"Ag": 17.9, "I": 30.7, "Cl": 29.0}}, "ground_state": {"method": "r²SCAN+rVV10", "program": "our DFT code", "energy_above_hull_meV_per_atom": 40, "magnetic_order": "none"}, "notes_on_the_results": {"notes": ["The basins leave out 4% of the cell, where the density is under 0.001 electrons per bohr³.", "The remaining notes are on the crystal's structure and ground state.", "By the formula's charges, there are holes on its Ag or its anions, which r²SCAN+rVV10 may spread too far. So the real crystal may have moments or a gap, as most other salts with such holes do in our calculations."]}, "run_times": {"this_property": ["Our DFT code, r²SCAN+rVV10 single point with Bader charges (18 atoms, 200 k-points): 44 s on 16 vCPUs (Intel Xeon)."]}}